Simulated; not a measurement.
{"formula": "Ba2ErNpS6", "space_group": "P2_1/c", "property": "magnetic ground state among collinear orders", "method": {"name": "r²SCAN+rVV10", "program": "Our DFT code, and our DFT code for spin–orbit coupling", "known_error": "On compounds of Ce, Yb and the actinides in our tests, it told rightly whether a magnet has a net moment or is an antiferromagnet in 29 of 41, and gave moments to 30 of 43 that have no magnetic order."}, "notes": ["The moments are spins alone, and a site's is that within a sphere whose radius is about 0.4 of its atom's shortest bond.", "A label such as S1 counts that element's sites, in the structure's order.", "The values with spin–orbit coupling rest on a further run, with no atom moved and the spins started along c. All the others leave it out. A small change in an actinide's spin doesn't show that the coupling matters little.", "Er is calculated as trivalent, with its 4f electrons held in the core, so their moment and levels are left out. Its PAW file is pslibrary's, regenerated with an added f projector that was set by agreement with VASP.", "A partly filled 5f shell has several states in r²SCAN, and a calculation can end in one that is up to 0.1 eV per atom above the lowest, with another gap and another ranking of the magnetic orders.", "The moments on neptunium are the spins alone, without the orbital moment, which opposes the spin and is usually as large or larger. The real moments on neptunium, and their order, may be quite different, or they may vanish.", "r²SCAN puts the filled 5f levels of neptunium too high and the empty ones too low, so the real gap may be much wider than r²SCAN's."], "caution": "Some of these results are doubtful; see the notes after them.", "values": {"magnetic_order_without_4f_moments": "antiferromagnetic", "kind_of_order_is_decided_in_this_method": true, "net_moment_without_4f_moments_μB_per_formula_unit": 0.0, "site_moments_without_4f_moments_μB": {"Np": [2.32, -2.32], "S1": [0.06, -0.06], "S2": [0.07, -0.07], "S3": [0.06, -0.06]}, "with_spin_orbit": {"sizes_of_spin_moments_without_4f_moments_μB": {"Np": 2.12}}, "without_it_on_the_same_k_points": {"sizes_of_spin_moments_without_4f_moments_μB": {"Np": 2.3}}, "list_of_orders": [{"order": "the ground state's order (spins opposed in none of the Np–Np pairs at 7.16 Å, half at 7.22 Å and all at 7.32 Å)", "energy_meV_per_magnetic_atom": -4.8}, {"order": "spins opposed in all of the Np–Np pairs at 7.16 Å, none at 7.22 Å and none at 7.32 Å", "energy_meV_per_magnetic_atom": -3.8}, {"order": "spins opposed in all of the Np–Np pairs at 7.16 Å, half at 7.22 Å and all at 7.32 Å", "energy_meV_per_magnetic_atom": -1.7}, {"order": "spins opposed in none of the Np–Np pairs at 7.16 Å, half at 7.22 Å and none at 7.32 Å", "energy_meV_per_magnetic_atom": -1.0}, {"order": "parallel spins", "energy_meV_per_magnetic_atom": 0}]}, "structure": {"cell": {"a": 7.113, "b": 7.366, "c": 12.469, "beta": 124.84}, "sites": [["Ba", "4e", 0.2654, 0.0593, 0.7497], ["Er", "2a", 0, 0, 0], ["Np", "2d", 0.5, 0, 0.5], ["S", "4e", 0.1738, 0.0133, 0.2534], ["S", "4e", 0.2465, 0.7007, 0.0402], ["S", "4e", 0.3436, 0.2076, 0.0419]], "relaxed_in": "r²SCAN+rVV10", "starting_structure": "a calculated one from the Alexandria database"}, "ground_state": {"method": "r²SCAN+rVV10", "program": "Our DFT code, and our DFT code for spin–orbit coupling", "energy_above_hull_meV_per_atom": 49}, "notes_on_the_results": {"notes": ["The earlier builds can't add it with PAW files that hold 4f electrons in the core. The runs started from the ground state's moments, but not from its filling of the f orbitals, and may have ended in another. The two runs' gaps are 0.73 eV with the coupling and 0.82 eV without it, and the gap that is given adds that change to the ground state's own. The run with the coupling was started afresh, and also from the state without it. The starts ended within 0.1 meV per atom of each other, and the first is given. The spins' common axis was held where it started, and another may be lower in energy.", "By their coarse meshes of k-points, the list's energies can be several meV off.", "Spins are parallel out to 7.11 Å, and opposed in half of the Np–Np pairs at 7.24 Å and in all at 7.37 Å. The spins form (010) layers 3.7 Å apart, two up and two down. With its spins parallel, the net moment is 2.00 μB per formula unit, which counts the spin outside the spheres too.", "This is the lowest state found from nine collinear starts. The list's distances and energies, per Np, are from rougher runs with fewer k-points, on the structure relaxed from parallel spins. With the two compared states relaxed and with the full k-points, this state lies 9.4 meV per Np below parallel spins. The list leaves out further states, from −0.5 up."]}}